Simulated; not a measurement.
{"formula": "MnNi5", "space_group": "Amm2", "property": "magnetic ground state among collinear orders", "method": {"name": "r²SCAN", "program": "dft", "known_error": "On metals of V to Ni other than oxides and halides in our tests, it told rightly whether a magnet has a net moment or is an antiferromagnet in 82 of 96, made strong magnets' net moments 14% too large on average, and gave moments to 13 of 22 that have no magnetic order. Its competing phases and elements may have used any of our builds. Put on one zero, their energies agreed within 0.13 meV per atom in nine of ten, but about one magnetic run in fifty ended in another state."}, "notes": ["The moments are spins alone, and a site's is that within a sphere whose radius is about 0.4 of its atom's shortest bond.", "A label such as Ni1 counts that element's sites, in the structure's order.", "Moments that are too large can reverse the polarisation's sign, as they do in iron.", "In our tests r²SCAN made most magnetic metals' net moments too large, a few by over half. A weak moment can be several times too large, and even a large one may not be real."], "caution": "Some of these results are doubtful; see the notes after them.", "values": {"magnetic_order": "ferromagnetic", "kind_of_order_is_decided_in_this_method": true, "net_moment_μB_per_formula_unit": 7.18, "magnetisation_T": 1.27, "site_moments_μB": {"Mn": 3.51, "Ni1": 0.76, "Ni2": 0.77, "Ni3": 0.84, "Ni4": 0.73, "Ni5": 0.85}, "spin_polarisation_at_fermi_level_percent": -67, "list_of_orders": [{"order": "parallel spins", "energy_meV_per_magnetic_atom": 0}, {"order": "spins opposed in none of the Mn–Mn pairs at 2.54 Å, none at 4.04 Å and all at 6.55 Å", "energy_meV_per_magnetic_atom": 39}, {"order": "spins opposed in all of the Mn–Mn pairs at 2.54 Å, all at 4.04 Å and half at 6.55 Å", "energy_meV_per_magnetic_atom": 39}, {"order": "spins opposed in half of the Mn–Mn pairs at 2.54 Å, none at 4.04 Å and 1/4 at 6.55 Å", "energy_meV_per_magnetic_atom": 40}]}, "structure": {"cell": {"a": 4.048, "b": 2.542, "c": 12.86}, "sites": [["Mn", "2a", 0, 0, 0], ["Ni", "2a", 0, 0, 0.3315], ["Ni", "2a", 0, 0, 0.6689], ["Ni", "2b", 0.5, 0, 0.1163], ["Ni", "2b", 0.5, 0, 0.444], ["Ni", "2b", 0.5, 0, 0.782]], "relaxed_in": "r²SCAN", "starting_structure": "a calculated one from the Alexandria database"}, "ground_state": {"method": "r²SCAN", "program": "dft", "energy_above_hull_meV_per_atom": 87}, "notes_on_the_results": {"notes": ["By their coarse meshes of k-points, the list's energies can be several meV off.", "The polarisation is averaged over about 0.1 eV, and is negative since it favours the minority spin.", "Another structure of this formula, one from Alexandria in space group Cmmm, lies 81 meV per atom below the crystal.", "This is the lowest state found from nine collinear starts. The list's distances and energies, per Mn or Ni atom, are from rougher runs with fewer k-points, on the structure relaxed from parallel spins. With the two compared states relaxed and with the full k-points, the best other state (spins opposed in all of the pairs at 2.54 Å, all at 4.04 Å and half at 6.55 Å) lies 37 meV per Mn or Ni atom higher. The list leaves out further states, from +50 up."]}}